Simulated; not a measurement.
{"formula": "K2CaPaSe4", "space_group": "P2/m", "property": "altermagnetism and spin splitting", "method": {"name": "r²SCAN+rVV10", "program": "dft", "known_error": "Its classing of a given order agreed with a second analysis for all 137 antiferromagnets in our tests, so it is as sure as the calculated order and structure."}, "notes": ["The values leave out spin–orbit coupling.", "The remaining notes are on the crystal's structure and ground state.", "Few compounds of Pa have been made, so a missing competing phase is likelier than usual.", "A partly filled 5f shell has several states in r²SCAN, and a calculation can end in one that is up to 0.1 eV per atom above the lowest, with another gap and another ranking of the magnetic orders.", "The moments on protactinium are the spins alone, without the orbital moment, which opposes the spin and is usually as large or larger. The real moments on protactinium, and their order, may be quite different, or they may vanish.", "r²SCAN puts the filled 5f levels of protactinium too high and the empty ones too low, so the real gap may be much wider than r²SCAN's.", "With spin–orbit coupling a gap in r²SCAN+rVV10 is usually too narrow, so it needn't be nearer the real one than the gap without.", "r²SCAN+rVV10 can choose the wrong magnetic order, or give one to a crystal that really has none."], "structure": {"cell": {"a": 7.356, "b": 4.294, "c": 7.917, "beta": 108.06}, "sites": [["K", "1a", 0, 0, 0], ["K", "1e", 0.5, 0.5, 0], ["Ca", "1f", 0, 0.5, 0.5], ["Pa", "1g", 0.5, 0, 0.5], ["Se", "2m", 0.2482, 0, 0.7087], ["Se", "2n", 0.2715, 0.5, 0.2897]], "relaxed_in": "r²SCAN+rVV10", "starting_structure": "a calculated one from the Alexandria database"}, "values": {"is_altermagnet": false, "largest_spin_moment_within_a_sphere_μB": 0.98}, "ground_state": {"method": "r²SCAN+rVV10", "program": "dft", "energy_above_hull_meV_per_atom": 3, "magnetic_order": "antiferromagnetic"}, "notes_on_the_results": {"notes": ["In the calculated order, spins are opposed in all of the Pa–Pa pairs at 4.29 Å. The real crystal's pattern can be another.", "It isn't an altermagnet, since a translation takes one spin's atoms to the other's, which makes the two spins' bands the same at every k-point. None of the orders that were searched is one."]}}